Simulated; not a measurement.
{"formula": "LiNbO3", "space_group": "R-3", "property": "point defect", "of": {"defect": "Li on Nb's site"}, "method": {"name": "HSE06 supercell at one k-point, with the atoms held where r²SCAN left them after a search in PBEsol, and corrected for its size", "program": "VASP 6.6.1, with our DFT code for the band gap and the permittivities, and pydefect 0.10.1 for the correction", "known_error": "This sort of defect wasn't checked systematically, but donors' levels deeper than 0.1 eV were 0.3 eV from measured ones on average, and anion vacancies' 0.5 eV."}, "notes": ["Charges from +4 to −4 were calculated, in a supercell of 80 atoms whose images lie 10.4 Å apart. There, at one mean-value k-point, away from Γ, VASP relaxed 39 defect structures with PBEsol, and then, with r²SCAN, the best at each charge that the defect held. A relaxation stops, often at its first step in the second functional, once it is predicted to gain under 4 meV more in the first or 8 meV in the second, and that gain is counted. One that runs out of steps may have up to 50 meV left. The size correction (after Kumagai and Oba) uses a static permittivity of 11 to 27 by axis.", "This Li has no valence electron left to give once the defect's charge is −4, so at +2 the further holes are on the host's atoms. Only the nearest neighbours are listed, so longer bonds may be left out.", "The remaining notes are on the crystal's structure and ground state.", "A real form can lie above another if it is made at high pressure or temperature. DFT can also misrank two forms, as r²SCAN puts rutile above anatase, and hcp Co above bcc.", "In a wide-gap oxide of Ti, V, Nb, Ta, Mo or W, the gap in r²SCAN is typically 0 to 15% below the measured edge of absorption, by our tests."], "caution": "Some of these results are doubtful; see the notes after them.", "structure": {"cell": {"a": 5.209, "c": 14.218}, "sites": [["Li", "6c", 0, 0, 0.1432], ["Nb", "6c", 0, 0, 0.3562], ["O", "18f", 0.0289, 0.3173, 0.2556]], "relaxed_in": "r²SCAN", "starting_structure": "a measured one from the Crystallography Open Database"}, "values": {"host_band_gap_eV": 5.5, "stable_charges": null, "transition_levels": [{"charges": "+4/+3", "above_valence_band_eV": 0.62, "below_conduction_band_eV": 4.87}, {"charges": "+3/+2", "above_valence_band_eV": 1.1, "below_conduction_band_eV": 4.39}, {"charges": "+2/+1", "above_valence_band_eV": 1.56, "below_conduction_band_eV": 3.93}, {"charges": "+1/-1", "above_valence_band_eV": null, "below_conduction_band_eV": null}, {"charges": "-1/-4", "above_valence_band_eV": 2.34, "below_conduction_band_eV": 3.16}]}, "ground_state": {"method": "r²SCAN", "program": "our DFT code", "energy_above_hull_meV_per_atom": 31, "magnetic_order": "none"}, "notes_on_the_results": {"notes": ["VASP then ran HSE06 on nine of the defect's structures and on the perfect cell, with the atoms held. Those are the states that were stable in r²SCAN or might become so, and the hybrid hasn't tested any other charge. The valence-band top is the perfect cell's highest level, moved by r²SCAN's step from its k-point to the true top, and the gap of 5.5 eV is HSE06's by our DFT code.", "At a charge of 0 it was run only without spin, between two states that have spin. So a lower state there may have been missed, and the level that skips it isn't settled.", "As the Fermi level rises through the gap, the defect's charge seems to go from +4 to +3, then +2, then +1, then −1, then −4. (+4/+3) lies 0.62 eV above the valence-band top and 4.87 eV below the conduction-band bottom. (+3/+2) lies 1.10 eV above the valence-band top and 4.39 eV below the conduction-band bottom. (+2/+1) lies 1.56 eV above the valence-band top and 3.93 eV below the conduction-band bottom. (+1/−1) isn't settled, and came out 2.25 eV above the valence-band top and 3.25 eV below the conduction-band bottom. It takes more than one electron at once, but there the charge 0 lies 0.04 eV higher, so near that a negative U isn't shown. (−1/−4) lies 2.34 eV above the valence-band top and 3.16 eV below the conduction-band bottom. It takes more than one electron at once (negative U), and there the charge −2 lies 0.40 eV higher and −3 lies 0.22 eV higher.", "Counting from the valence-band top, the study from r²SCAN's energies, in the same gap, has (+4/+3) at 0.55 eV; (+3/+2) at 1.11 eV; (+2/+1) at 1.37 eV; (+1/0) at 2.10 eV; (0/−4) at 2.22 eV.", "At a charge of −4, it has 3 O at 1.92 Å, where Nb had 6 O at 1.88 to 2.13 Å (of which 3 O are now 2.50 Å away), and lies 0.3 Å off the site. At a charge of −1, with one unpaired electron and 93% of the atoms' spin on two O, it has 5 O at 1.81 to 2.12 Å, where Nb had 6 O at 1.88 to 2.13 Å (of which 1 O is now 2.61 Å away), and lies 0.5 Å off the site, and two O have formed a bond of 1.36 Å. At a charge of +1, with one unpaired electron and 90% of the atoms' spin on two O, it has 5 O at 1.85 to 2.24 Å, where Nb had 6 O at 1.88 to 2.13 Å (of which 1 O is now 3.05 Å away), and lies 0.7 Å off the site, and 2 O atoms have moved 2.5 to 2.6 Å off their sites, and two O have formed a bond of 1.35 Å. At a charge of +2, it has 5 O at 1.91 to 2.31 Å, where Nb had 6 O at 1.88 to 2.13 Å (of which 1 O is now 2.42 Å away), and lies 0.6 Å off the site, and 2 O atoms have moved 1.7 to 2.1 Å off their sites, and two O have formed a bond of 1.45 Å. At a charge of +3, with one unpaired electron and 78% of the atoms' spin on two O, it has 5 O at 1.88 to 2.21 Å, where Nb had 6 O at 1.88 to 2.13 Å (of which 1 O is now 2.43 Å away), and lies 0.7 Å off the site, and one O atom has moved 2.2 Å off its site, and two O have formed a bond of 1.33 Å.", "At a charge of +3, HSE06 leaves a force of 1.6 eV/Å, net of any in the perfect cell, on an atom, so that state might gain up to some tenths of an eV by relaxing.", "At a charge of +4 at least one starting structure didn't settle, or rearranged the whole cell, and is left out.", "In the study in r²SCAN, the last hole at a charge of +4 is bound hardly more deeply, if at all, than one that traps itself in the perfect crystal, which gains 0.77 eV with its self-interaction avoided. So it may belong or pass to the host, and that charge may not be stable. In such a compound of Nb, HSE06's gap may be too wide as well as too narrow, and the levels' depths err with it.", "The remaining notes are on the crystal's structure and ground state.", "The crystal lies 31 meV per atom above another structure of this formula, a measured one (COD 2101175) in space group R3c."]}, "run_times": {"this_property": ["Our DFT code, r²SCAN single point (10 atoms, 98 k-points): 4 s on 4 vCPUs (AMD EPYC).", "Our DFT code, HSE06 single point with band energies (10 atoms, 4×4×4 k-mesh, bands at 3 k-points): 20 s on 16 vCPUs (AMD EPYC).", "Our DFT code, r²SCAN single point with band energies (10 atoms, 196 k-points, bands at 4 k-points): 6 s on 4 vCPUs (AMD EPYC).", "Our DFT code, r²SCAN DFPT Γ-point phonons, permittivity and Born charges with their ground state (10 atoms, 98 k-points, further k-points of its own for the field's response): 13 s on 16 vCPUs (AMD EPYC).", "pydefect, finite-size charge corrections, 50 runs: 2 to 5 s each on 4 vCPUs, summing to 2.2 min.", "Its runs, timed or not, include those on the perfect crystal, and the semilocal search for the defect's structures."]}}